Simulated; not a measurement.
{"formula": "Co2Ge", "space_group": "P6_3/mmc", "property": "magnetic moments under pressure", "method": {"name": "r²SCAN, from cells of slightly less and more volume with the shape and atoms relaxed, at 0 K", "program": "dft", "known_error": "In our tests of r²SCAN on three strongly magnetic metals, the net moment's fall with pressure was within 12% of the measured one in two of them, but three times too small in YFe₂, and in 29 crystals whose d ln m/d ln V was 1 or more, another meta-GGA found no magnetic order in half, and typically differed by a factor of two in the rest."}, "notes": ["The remaining notes are on the crystal's structure and ground state.", "A real form can lie above another if it is made at high pressure or temperature. DFT can also misrank two forms, as r²SCAN puts rutile above anatase, and hcp Co above bcc.", "r²SCAN puts the magnetic metals Cr, Fe and Co too low in energy beside many of their compounds, so one that has been made can seem unstable, most of all where that element is among its competing phases.", "A non-collinear magnetic order, of which none was calculated, may be lower.", "r²SCAN can give a metal moments that are too large, or that the real one lacks, and can choose the wrong order."], "caution": "Some of these results are doubtful; see the notes after them.", "values": {"log_moment_slope_with_log_volume": 3.26, "hydrostatic_bulk_modulus_GPa": 177}, "structure": {"cell": {"a": 4.034, "c": 4.901}, "sites": [["Co", "2a", 0, 0, 0], ["Co", "2c", "1/3", "2/3", 0.25], ["Ge", "2d", "1/3", "2/3", 0.75]], "relaxed_in": "r²SCAN", "starting_structure": "a calculated one from the Materials Project"}, "ground_state": {"method": "r²SCAN", "program": "dft", "energy_above_hull_meV_per_atom": 138, "magnetic_order": "antiferromagnetic"}, "notes_on_the_results": {"notes": ["With 2% less and more volume (steps of 0.02 in ln V), and the shape and atoms relaxed, in the same magnetic order, the pressure changes by +3.73 and −3.36 GPa, which is a bulk modulus of 177 GPa. Each 1% of volume changes a by 0.35%, as a mean over directions in its plane, and c by 0.30%.", "The integral of the spin density's size, which is 0.79 μB per atom, changes by −6.68% when squeezed and by +6.35% when stretched, so d ln m/d ln V is 3.26.", "In this method a strain lowers the structure's energy, so it is mechanically unstable, and these results are for it with its symmetry kept.", "The remaining notes are on the crystal's structure and ground state.", "Another structure of this formula, one from the Materials Project in space group Pnma, lies 56 meV per atom below the crystal.", "In its magnetic order, a distortion strains the crystal by up to 1.3% and shifts atoms by up to 0.09 Å, which is averaged out in the structure that is given."]}, "run_times": {"this_property": ["r²SCAN relaxation in a fixed cell, 8 runs (12 atoms, 630 k-points, spin-polarised): from 27 s (1 step) to 4.0 min (4 steps) on 16 vCPUs, summing to 15 min."]}}